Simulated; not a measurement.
{"material": "amorphous In₅₆W₁₇Al₁₅Si₁₂ oxide", "family": "amorphous oxide semiconductors", "design": {"base": "In", "second": "Al", "second_percent": 15, "third": "Si", "third_percent": 12, "fourth": "W", "fourth_percent": 17}, "nominal_atomic_percent": {"Al": 5.33, "In": 19.89, "O": 64.48, "Si": 4.26, "W": 6.04}, "method": "The learned potential PET-MAD-S 1.6 cooled 6 melts of about 99 atoms (starting temperature 3100 to 3500 K) at 68 to 76 K/ps, with its pressure corrected to DFT's, to 45% of their starting temperature, and then to 300 K in a few ps. r²SCAN+rVV10 then relaxed each glass's atoms and volume at 0 K. Springs kept the hot anions from pairing. So fast a quench leaves more disorder than a real glass has, and the composition may really crystallise or unmix. VASP then calculated the cells in r²SCAN+rVV10 at one k-point, without spin. A cell counts as relaxed if no force is over 0.15 eV/Å. A learned potential proposes how the ions follow a strain or a field, and directions in which it slides are pinned. That can leave one cell's modulus a fifth too high. The moduli are Voigt's averages, an upper bound. Neighbours are counted within 1.32 times the cation's usual distance to its three nearest anions, and their means are over the cations. The mean bond length averages each kind of bond's median. The formation energy is from the elements' crystals and molecules, whose runs had their own cutoff and k-meshes, with no correction. The electrons' responses are plain r²SCAN's. The spectrum is of independent electrons on a finer mesh, with the empty bands raised by HSE06's shift. Tauc's line is fitted where α is 30,000 to 200,000 per cm, and no gap is given where it ends well below the cells' lowest transitions. The index is at 633 nm, from ε∞ in a finite field, with that spectrum's dispersion.", "check_against_measurements": {"summary": "Against measurements on dense films and bulk glasses of oxides and oxynitrides, this method's mean error, and its root-mean-square error in a change, were: density 1% low and 5% (45 cases); Young's modulus 18% low and 21% (29 cases); index 1% high and 3% (34 cases); dielectric constant κ 3% low and 37% (76 cases); Tauc gap 13% low and 23% (31 cases, and 1 with no value). Over amorphous materials of all sorts, they were 1% high and 2% for 50 bond lengths, and 1% high and 13% for 53 coordination numbers. No formation energy or thermal conductivity was compared.", "properties": {"density": {"bar": "met", "least_change_taken_as_resolved": "12%"}, "Young's modulus": {"bar": "missed, with an error in a change of 21% (23% among films), against a bar of 11% and 64% for predicting no change", "least_change_taken_as_resolved": "26%"}, "refractive index": {"bar": "missed, with an error in a change of 4.1% among films, against a bar of 3.5% and 19% for predicting no change", "least_change_taken_as_resolved": "7%"}, "dielectric constant κ": {"bar": "missed, with an error in a change of 37% (45% among films), against a bar of 15% and 90% for predicting no change", "least_change_taken_as_resolved": "57%"}, "mean bond length": {"bar": "missed, with an error in a change of 2.7% among films, against a bar of 2% and 22% for predicting no change", "least_change_taken_as_resolved": "4%"}, "mean coordination number": {"bar": "missed, with an error in a change of 13% (15% among films), against a bar of 10% and 69% for predicting no change", "least_change_taken_as_resolved": "17%"}}}, "density_g_per_cm3": {"mean": 5.856, "standard_error": 0.105, "cells": 6}, "youngs_modulus_gpa": {"mean": 82.993, "standard_error": 7.417, "cells": 5}, "refractive_index": {"mean": 1.909, "standard_error": 0.02, "cells": 4}, "static_dielectric_constant": {"mean": 11.94, "standard_error": 0.918, "cells": 4}, "tauc_gap_ev": {"mean": 3.759, "standard_error": 0.094, "cells": 4}, "mean_coordination": {"mean": 5.18, "standard_error": 0.089, "cells": 6}, "mean_bond_length_angstrom": {"mean": 2.0, "standard_error": 0.009, "cells": 6}, "formation_energy_ev_per_atom": {"mean": -2.232, "standard_error": 0.008, "cells": 6}, "reuss_lower_bound_on_youngs_modulus_gpa": 73.075, "neighbours": {"Al": {"O": {"number": 4.406, "median_distance_angstrom": 1.786}}, "In": {"O": {"number": 5.636, "median_distance_angstrom": 2.147}}, "O": {"Al": {"number": 0.368, "median_distance_angstrom": 1.786}, "In": {"number": 1.736, "median_distance_angstrom": 2.147}, "Si": {"number": 0.266, "median_distance_angstrom": 1.641}, "W": {"number": 0.483, "median_distance_angstrom": 1.831}}, "Si": {"O": {"number": 4.08, "median_distance_angstrom": 1.641}}, "W": {"O": {"number": 5.139, "median_distance_angstrom": 1.831}}}, "spectrum": {"note": "Near and below the gap it includes the defect states that so fast a quench leaves.", "photon_energy_ev": [2.8, 3.3, 3.8, 4.3, 4.8, 5.3, 5.8, 6.3, 6.8], "epsilon_2": [0.0, 0.0, 0.029, 0.271, 0.744, 1.406, 2.177, 2.703, 2.897]}, "notes_on_the_results": {"remarks": ["Cell 6 gave no elastic constants. They came out unstable, which this method's noise can cause.", "HSE06's highest filled and lowest empty levels at Γ, which may be a defect's, lie 3.85, 3.67, 3.53, 3.75 eV apart in the cells. It puts the six levels on each side of the gap 1.11 eV further apart, on average, than r²SCAN does.", "Tauc's line is fitted to the cells' mean r²SCAN spectrum of independent electrons, raised by that much, where α is 30,000 to 200,000 cm⁻¹. α first reaches 10,000 cm⁻¹ at 4.05 eV and 100,000 cm⁻¹ at 4.95 eV.", "The cells' own indices are 1.952, 1.908, 1.857, 1.919, and those cells' mean density is 5.761 g/cm³."]}, "run_times": ["melt and quench on the learned potential PET-MAD-S 1.6 (with VASP's single points, to correct its pressure), 6 runs (96 to 104 atoms): 2,040 to 3,646 s each on 16 vCPUs (AMD EPYC, Intel Xeon).", "r²SCAN+rVV10 relaxation in VASP, 6 runs (96 to 104 atoms): 958 to 2,897 s each on 16 vCPUs (AMD EPYC, Intel Xeon).", "r²SCAN response to a field in VASP, 4 runs (96 to 104 atoms): 1,370 to 3,861 s each on 16 vCPUs (AMD EPYC, Intel Xeon).", "r²SCAN+rVV10 force constants in VASP, 4 runs (96 to 104 atoms): 902 to 1,121 s each on 16 vCPUs (AMD EPYC, Intel Xeon).", "r²SCAN+rVV10 elastic constants in VASP, 5 runs (96 to 104 atoms): 1,174 to 1,864 s each on 16 vCPUs (AMD EPYC, Intel Xeon).", "HSE06 levels in VASP, 4 runs (96 to 104 atoms): 277 to 359 s each on 16 vCPUs (AMD EPYC, Intel Xeon).", "r²SCAN optical spectrum in VASP, 4 runs (96 to 104 atoms): 1,375 to 3,732 s each on 16 vCPUs (AMD EPYC).", "r²SCAN+rVV10 elastic constants in VASP, with no result: 1,409 s on 16 vCPUs (AMD EPYC)."]}